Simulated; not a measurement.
{"formula": "RhBiSb", "space_group": "P2_1/c", "property": "plasma frequency and Fermi velocity", "method": {"name": "r²SCAN", "program": "The DFT code and BoltzTraP2 26.3.1", "known_error": "In our tests on 28 metals, its plasma frequencies missed the measured ones by 13% in the median and were mostly too high, most of all in the magnets Fe and FeSn, at 1.7 and 2.6 times the measured."}, "notes": ["BoltzTraP2 interpolated the bands from 1526 irreducible k-points. The sums over the Fermi surface are at 300 K, without spin–orbit coupling. The plasma frequency is Drude's, unscreened. All electrons are taken to have one mean free path λ, which isn't calculated. Correlations that make electrons heavier are left out."], "caution": "Some of these results are doubtful; see the notes after them.", "values": {"plasma_frequency_eV": 1.4, "rms_fermi_velocity_1e5_m_per_s": 4.32, "resistivity_times_mean_free_path_1e-16_ohm_m2": 114, "lowest_plasma_frequency_eV": 0.95, "highest_plasma_frequency_eV": 1.58, "resistivity_times_mean_free_path_along_best_axis_1e-16_ohm_m2": 91.4, "resistivity_times_mean_free_path_along_worst_axis_1e-16_ohm_m2": 226}, "structure": {"cell": {"a": 6.809, "b": 6.727, "c": 6.867, "beta": 116.28}, "sites": [["Rh", "4e", 0.2188, 0.0071, 0.2106], ["Bi", "4e", 0.3497, 0.6383, 0.1307], ["Sb", "4e", 0.1527, 0.1404, 0.831]], "relaxed_in": "r²SCAN", "starting_structure": "a calculated one, made by putting other elements into a structure from the Materials Project or the Crystallography Open Database and relaxing it with the learned potential PET-OMat"}, "ground_state": {"method": "r²SCAN", "program": "dft", "energy_above_hull_meV_per_atom": 0, "magnetic_order": "none"}, "notes_on_the_results": {"notes": ["The plasma frequency is 1.58 eV at 11° from [10−1], 1.56 along b and 0.95 at 12° from [101], with a root mean square of 1.40. On their own k-mesh, these sums have 0.094 states per eV and atom at the Fermi level.", "The resistivity times λ is 91.4 × 10⁻¹⁶ Ω m² at 18° from c, 91.5 along b and 226 at 18° from the normal to the bc plane, with a harmonic mean of 114.", "In this method it has few carriers, whose number rests on a slight overlap of the bands, so these figures are only rough.", "The remaining notes are on the crystal's structure and ground state.", "Spin–orbit coupling takes the ground state's density of states at the Fermi level from 0.09 to 0.07 per eV per atom."]}, "run_times": {"this_property": ["r²SCAN single point with band energies, 8 runs (12 atoms, 180 k-points): from 16 s (bands at 86 k-points) to 39 s (bands at 763 k-points) on 16 vCPUs (AMD EPYC), summing to 3.7 min.", "BoltzTraP2, band interpolation and Boltzmann transport, 4 runs (12 atoms): from 3 s (6 bands, 86 irreducible k-points) to 12 s (7 bands, 1,526 irreducible k-points) on 4 vCPUs (AMD EPYC), summing to 21 s.", "Together these used 61 vCPU-minutes."]}}